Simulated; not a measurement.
{"fragment": "NH2NH", "formula": "H3N2", "face": "Mo(111)", "about": "Part of a network of reactions for the thermal atomic layer deposition of Mo on itself. The slab was cut from the crystal at rev-vdW-DF2's lattice (a = 3.149 Å), and is 9.7 Å thick, with its lowest 50% of atoms held. In rev-vdW-DF2 its surface energy is 8% above that of the lowest face that was tried, (110). In rev-vdW-DF2's tests of this slab with Cl, CO and an adatom, a finer k-mesh than the energies' moved an energy of adsorption by up to 0.03 eV (1.5%), a wider cell (where the site was the same) by 0.010 eV (0.6%), and more held layers by 0.06 eV (3.7%), where the percentages are of those energies' mean size.", "method": "Plane-wave PAW DFT. rev-vdW-DF2 made the structures and vibrations, from starts that learned potentials proposed, and r²SCAN+rVV10, optB88-vdW and RPBE are single points on those structures. optB88-vdW is close kin to rev-vdW-DF2, so their agreement shows little, and RPBE has no dispersion, so it binds large fragments too weakly. A star marks what is adsorbed. Each fragment is alone in its cell on a clean face, where a film that grows is crowded and rough. Energies are electronic, with no zero-point energy unless they say so. The slab is Mo84, with its lowest 42 atoms held, in a cell of 1.20 nm² by 25 Å, with a dipole correction. Its k-mesh is 2×2 shifted for structures and 3×3 shifted for energies, which are extrapolated from a Gaussian smearing of 0.2 eV. Each energy had a search for lower electronic states. rev-vdW-DF2's also tested for a magnet, and the other methods have spin only where it found one. Free molecules and solids were relaxed in rev-vdW-DF2 too, in cells and meshes of their own, and each method has one cutoff for them and the slab. Atoms count as bonded within 1.22 times the sum of their covalent radii plus 0.1 Å, and hollows of different stacking aren't told apart. Wavenumbers are with the slab held still, so by the reduced mass the stretch of a bond to one of its atoms is too low, by up to about half where that atom is much the lighter.", "search": "The learned potential PET-MAD relaxed 40 starts, which were made by docking it at random sites. It then tried 16 changes to the lowest. Another learned potential relaxed 96 more starts. DFT relaxed 2 of the proposed structures.", "known_errors": ["Against 9 binding energies of H, O and small molecules on Ru, Rh and Ir, derived from measurements, the mean absolute error was 0.33 eV (29% of the mean size) in rev-vdW-DF2, 0.49 (43%) in r²SCAN+rVV10, 0.33 (29%) in optB88-vdW and 0.29 (25%) in RPBE. In rev-vdW-DF2, all of them were too strong. RPBE's error is mostly that of NH₃ and two alkanes, which it binds too weakly or not at all. In rev-vdW-DF2, 7 differences between them of over 0.2 eV (0.61 on average) were 25% off, and 100% had the right sign. So rev-vdW-DF2 missed our pass mark (0.2 eV and 25%, with differences under 50% off and 85% right in sign). Trends between faces are barely tested. No measured case had a halogen, a precursor or a large ligand, or was on Mo or a compound.", "A random 75 early fragments were searched again, about three times as hard and from another seed. In rev-vdW-DF2 that found a state over 0.1 eV lower (3% of a mean formation energy) in 6 of them, by at most 0.8 eV. The larger ones among them had had about 50 to 65 starts on PET-MAD, where later ones have 112."], "formation_energy_eV": {"reaction": "2 NH3(g) → NH2NH* + 1.5 H2(g)", "rev-vdW-DF2": -0.17, "r²SCAN+rVV10": -0.16, "optB88-vdW": -0.19, "RPBE": 0.72, "range": "0.91 eV, 294% of their mean size (0.03 eV without RPBE)", "signs": "differ, but only by RPBE's"}, "in_rev-vdW-DF2": {"bonded": "N to 2 Mo; N to 1 Mo", "bonds_to_the_slab_Å": {"N1–Mo(s)": [2.17, 2.2], "N3–Mo(s)": [2.31]}, "own_bonds_Å": {"N1–H2": 1.03, "N1–N3": 1.48, "N3–H4": 1.03, "N3–H5": 1.03}, "bader_charge_e": -0.53, "bader_charges_e": {"N1": -0.85, "H2": 0.34, "N3": -0.75, "H4": 0.36, "H5": 0.37}, "work_function_eV": {"clean": 4.27, "with_it": 3.66}, "d_band_centre_of_the_bonded_atoms_when_clean_eV": -0.13, "largest_move_of_a_slab_atom_Å": 0.11, "wavenumbers_cm-1": "98 215 302 334 431 468 599 835 1085 1159 1330 1521 3226 3334 3353", "poses_and_their_eV_above_it_on_the_structures_mesh": [["N to 2 Mo; N to 1 Mo", 0.0], ["N to 2 Mo; N to 1 Mo", 0.5]], "structure_Å": "N1 0.00 0.00 1.33; H2 0.02 -0.72 2.05; N3 0.84 1.13 1.78; H4 1.24 0.91 2.70; H5 0.23 1.95 1.88; Mo(s) 0.69 -0.42 -0.68; Mo(s) -1.81 0.17 0.07; Mo(s) 2.33 1.61 0.08"}, "run_times": ["a search for a fragment's poses with the learned potential PET-MAD (89 atoms): 206 s on 16 vCPUs (Intel Xeon).", "relaxations with a learned potential, and not DFT (89 atoms): 15 s on one shared H100.", "rev-vdW-DF2 relaxation of a slab, 3 runs (84 to 89 atoms): 71 to 367 s each on 16 vCPUs (Intel Xeon).", "rev-vdW-DF2 single point on a slab, with a search for lower electronic states, 3 runs (84 to 89 atoms): 55 to 929 s each on 16 vCPUs (AMD EPYC, Intel Xeon).", "r²SCAN+rVV10 single point on a slab, with a search for lower electronic states, 2 runs (84 to 89 atoms): 183 to 451 s each on 16 vCPUs (AMD EPYC, Intel Xeon).", "optB88-vdW single point on a slab, with a search for lower electronic states, 2 runs (84 to 89 atoms): 81 to 158 s each on 16 vCPUs (Intel Xeon).", "RPBE single point on a slab, with a search for lower electronic states, 2 runs (84 to 89 atoms): 101 to 168 s each on 16 vCPUs (Intel Xeon).", "rev-vdW-DF2 force constants of an adsorbate by finite differences in the DFT code (89 atoms): 1,215 s on 16 vCPUs (Intel Xeon)."]}